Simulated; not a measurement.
{"formula": "Y3ScMg", "space_group": "C2/m", "property": "relaxed structure and formation energy", "method": {"name": "r²SCAN", "program": "dft", "known_error": "On alloys and other crystals with few anions or none in our tests, it missed measured formation enthalpies by 0.05 eV per atom and volumes by 1.5% on average. Its competing phases and elements may have used any of our builds. Put on one zero, their energies agreed within 0.13 meV per atom in nine of ten, but about one magnetic run in fifty ended in another state."}, "notes": ["A learned potential took the relaxation's first steps, and DFT finished it. No distortion of lower symmetry was looked for, except any that an order of spins or orbitals brings, so the crystal may be unstable against one.", "The hull is built from a list of measured and predicted phases of these elements, in the same method. Most of those were relaxed by a learned potential and then loosely by DFT, which in a few left the potential's cell as it was.", "In our tests the cohesive energies of 22 transition metals missed by 0.4 eV per atom on average, and a compound carries its elements' errors in proportion.", "The states at the Fermi level are averaged over about 0.1 eV.", "A label such as Y1 counts that element's sites, in the structure's order.", "The formation energy is relative to hcp Y (ferromagnetic in r²SCAN, unlike the real metal; the moments lower that metal by about 40 meV per Y atom), hcp Sc (ferromagnetic in r²SCAN, unlike the real metal; the moments lower that metal by about 40 meV per Sc atom) and hcp Mg.", "Our list of phases has no other structure of this formula, so none was compared.", "r²SCAN can give a metal moments that are too large, or that the real one lacks, and can choose the wrong order."], "values": {"formation_energy_eV_per_atom": 0.015, "energy_above_hull_meV_per_atom": 60, "cohesive_energy_eV_per_atom": 3.6, "band_gap_eV": 0.0, "states_at_fermi_level_per_eV_per_atom": 0.72, "unenhanced_sommerfeld_coefficient_mJ_per_K2_per_mol_of_atoms": 1.69, "density_g_per_cm3": 3.74, "volume_Å3_per_atom": 29.83, "magnetic_order": "antiferromagnetic", "kind_of_order_is_decided_in_this_method": true, "net_moment_μB_per_formula_unit": 0.0, "dimensions_of_bonding": 3, "is_polar": false, "nearest_neighbours_Å": {"Sc–Sc": 3.27, "Y–Mg": 3.29}, "neighbours": {"Y1": "2 Mg at 3.29 Å, 5 Y (1 at 3.39, 2 at 3.55 and 2 at 3.66 Å) and 5 Sc (1 at 3.42, 2 at 3.49 and 2 at 3.54 Å) [anticuboctahedron]", "Y2": "3 Mg (2 at 3.30 and 1 at 3.35 Å) and 9 Y at 3.38 to 3.69 Å [anticuboctahedron]", "Y3": "3 Mg (2 at 3.32 and 1 at 3.60 Å), 2 Sc at 3.54 Å and 8 Y (2 at 3.55, 4 at 3.66 and 2 at 3.69 Å)", "Sc": "4 Sc (2 at 3.27 and 2 at 3.55 Å), 1 Mg at 3.30 Å and 7 Y (1 at 3.42, 2 at 3.49 and 4 at 3.54 Å) [anticuboctahedron]", "Mg": "8 Y at 3.29 to 3.60 Å, 1 Sc at 3.30 Å and 2 Mg at 3.55 Å"}, "lowest_mixture_of_other_formulas": [{"formula": "YMg", "space_group": "Pm-3m", "share_of_atoms": 0.4, "formation_energy_eV_per_atom": -0.112, "structure_is_from": "the Materials Project"}, {"formula": "Y", "share_of_atoms": 0.4}, {"formula": "Sc", "share_of_atoms": 0.2}], "energy_above_that_mixture_meV_per_atom": 60}, "structure": {"cell": {"a": 12.807, "b": 3.549, "c": 14.023, "beta": 110.61}, "sites": [["Y", "4i", 0.0118, 0, 0.3833], ["Y", "4i", 0.1211, 0, 0.9773], ["Y", "4i", 0.3856, 0, 0.794], ["Sc", "4i", 0.2906, 0, 0.4214], ["Mg", "4i", 0.3316, 0, 0.2017]], "relaxed_in": "r²SCAN", "before_relaxation": {"source": "a calculated one from the Alexandria database", "space_group": "C2/m", "cell": {"a": 12.711, "b": 3.48, "c": 14.056, "beta": 110.5}, "sites": [["Y", "4i", 0.011, 0, 0.3853], ["Y", "4i", 0.1204, 0, 0.9777], ["Y", "4i", 0.3917, 0, 0.7962], ["Sc", "4i", 0.2897, 0, 0.4206], ["Mg", "4i", 0.3294, 0, 0.2018]]}}, "run_times": {"relaxation_and_ground_state": ["The learned potential PET-MAD, first guess at the structure, which DFT may not use (10 atoms): 9 s on 4 vCPUs (AMD EPYC).", "r²SCAN single point (10 atoms, 40 k-points, spin-polarised): 34 s on 4 vCPUs (AMD EPYC).", "r²SCAN single point, 51 runs: from 9 s (10 atoms, 225 k-points, light settings) to 89 s (10 atoms, 392 k-points, spin-polarised) on 16 vCPUs (AMD EPYC), summing to 39 min.", "r²SCAN relaxation, 4 runs (spin-polarised): from 39 s (10 atoms, 144 k-points, 4 steps) to 58 s (10 atoms, 144 k-points, 5 steps) on 16 vCPUs (AMD EPYC), summing to 3.2 min.", "r²SCAN single point with band energies (20 atoms, 196 k-points, bands at 114 k-points, spin-polarised): 1.8 min on 16 vCPUs (AMD EPYC).", "Together these used 12 vCPU-hours."]}}